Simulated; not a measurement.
{"formula": "Mn3Ga", "space_group": "Fm-3m", "property": "magnetic moments under pressure", "method": {"name": "r²SCAN, from cells of slightly less and more volume with the shape and atoms relaxed, at 0 K", "program": "dft", "known_error": "In our tests of r²SCAN on three strongly magnetic metals, the net moment's fall with pressure was within 12% of the measured one in two of them, but three times too small in YFe₂, and in 29 crystals whose d ln m/d ln V was 1 or more, another meta-GGA found no magnetic order in half, and typically differed by a factor of two in the rest."}, "notes": ["r²SCAN can give V, Cr or Mn moments that are too large, or that the real metal lacks, and may then make it far too soft. In one test, on ten metals in which a third or more of the atoms were of those elements and had at least 1 μB, three bulk moduli were 24 to 43% below the measured ones, and the rest within 18%.", "The remaining notes are on the crystal's structure and ground state.", "r²SCAN can give a metal moments that are too large, or that the real one lacks, and can choose the wrong order.", "r²SCAN's large moments on Mn made several metals' volumes over 5% too large in our tests."], "caution": "The crystal's structure or ground state is in some doubt; see the notes after the results.", "values": {"log_moment_slope_with_log_volume": 0.57, "hydrostatic_bulk_modulus_GPa": 93.1}, "structure": {"cell": {"a": 6.157}, "sites": [["Mn", "4a", 0, 0, 0], ["Mn", "8c", 0.25, 0.25, 0.25], ["Ga", "4b", 0.5, 0.5, 0.5]], "relaxed_in": "r²SCAN", "starting_structure": "a calculated one from the Materials Project"}, "ground_state": {"method": "r²SCAN", "program": "dft", "energy_above_hull_meV_per_atom": 15, "magnetic_order": "ferrimagnetic"}, "notes_on_the_results": {"notes": ["With 2% less and more volume (steps of 0.02 in ln V), and the shape and atoms relaxed, in the same magnetic order, the pressure changes by +1.94 and −1.78 GPa, which is a bulk modulus of 93.1 GPa.", "The integral of the spin density's size, which is 3.01 μB per atom, changes by −1.17% when squeezed and by +1.13% when stretched, so d ln m/d ln V is 0.57. The net moment changes by −0.028 and +0.024 μB per formula unit.", "The remaining notes are on the crystal's structure and ground state.", "The crystal lies 15 meV per atom above another structure of this formula, one from the Materials Project in space group I4/mmm."]}, "run_times": {"this_property": ["r²SCAN relaxation in a fixed cell, 3 runs (4 atoms, 15×15×15 k-mesh, spin-polarised, 1 step): 10 to 12 s each on 16 vCPUs, summing to 34 s."]}}